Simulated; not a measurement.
{"material": "amorphous SiO₂/largely crystalline HfO₂ with an oxide layer of 75% Ti and 25% Tb", "family": "dipole layers between amorphous silica and largely crystalline hafnia", "design": {"dopant": "Tb", "codopant": "Ti", "share": 75}, "added_cations_1e14_per_cm2": {"Tb": 1.81, "Ti": 5.44}, "method": "Learned potentials made this structure. NEP89 quenched the two films, and PET-MAD relaxed them, and then, with every mass set to 25 u, melted the middle of the stack at 5000 K, held it at 3200 K for 4.5 ps, cooled it to 1400 K in 9 ps and then to 100 K, and relaxed it. r²SCAN in our DFT code at 500 eV (PAW, Γ point, dipole correction) then relaxed it for up to 12 steps, towards 0.12 eV/Å. Atoms tagged 0 stayed where the potentials put them, and those tagged 2 moved as one body. The undoped stacks' and crystalline oxides' values were calculated beforehand in our DFT code, with the same PAW files. A threshold shift is the vacuum step of a blank, which is the same stack with a layer of HfO₂, less this stack's. The learned potential is poor for open 4f shells, so it melted Y in place of Tb, and only the DFT relaxation tells the two apart. There Tb is trivalent, with its 4f electrons held in the core, so their levels are left out of the gap.", "check_against_measurements": "This method missed its check: for six elements, differences between mean shifts were 0.32 V off, where 0.25 was allowed and predicting no change gives 0.44. That supports a large change's direction, and not its size. The other quantities are unchecked. No measured shift was compared for Tb. Measured with Ti alone, in other stacks: about +0.25 V for 1 nm of its oxide (Maeng et al., Applied Physics Letters 96, 082905, 2010).", "limits": "There is no silicon channel, gate metal or fixed charge, and the layer was put at the interface by hand. The potentials have no explicit long-range electrostatics. PET-MAD's energies favour large dipoles more than r²SCAN's do, so it probably exaggerates differences between layers. The slab's free faces can set its gap. The melt's height is fixed by an assumed volume for each oxide, which the added thickness mostly repeats.", "note": "This is one small glass. Its step scatters from glass to glass by 0.6 to 1.2 V, depending on the layer, so only the mean of many is a prediction. A state's shares are as our DFT code divides it among the atoms, and another division would give other shares.", "caution": "Some of these results are doubtful; see the notes after them.", "zero_of_the_shifts": "The blank only adds HfO₂ to HfO₂, which should shift nothing, yet its vacuum step lies 0.26 ± 0.05 V from that of the stack with no layer, for an unknown cause. So the zero of these shifts is unsure by about that much, and those from the blank were mostly more negative than the measured ones. This layer's mean shift is negative from the blank and positive from the stack with no layer, so the calculation doesn't show which way it moves a threshold.", "threshold_shift_of_all_cells_V": {"mean": -0.127, "standard_error": 0.06, "cells": 128, "mean_from_the_stack_with_no_layer": 0.138}, "r2SCAN": {"vacuum_step_hafnia_less_silica_eV": -1.27, "slab_gap_eV": 2.984, "highest_filled_state_shares": {"O": 0.95, "Si": 0.0, "Hf": 0.04, "Ti": 0.0, "Tb": 0.0}, "lowest_empty_state_shares": {"O": 0.2, "Si": 0.01, "Hf": 0.02, "Ti": 0.77, "Tb": 0.0}, "threshold_shift_V": -0.357, "largest_force_left_eV_per_angstrom": 0.055, "dopants": {"Tb": {"effective_coordination_number": 5.71, "oxygen_bond_angstrom": 2.313, "share_of_its_oxygens_on_Si": 0.55, "share_of_its_oxygens_on_Hf": 0.64}, "Ti": {"effective_coordination_number": 4.59, "oxygen_bond_angstrom": 1.884, "share_of_its_oxygens_on_Si": 0.38, "share_of_its_oxygens_on_Hf": 0.67}}, "Si_O_Si_bridges": 40, "oxygens_on_one_Si": 16, "O_O_bonds": 0}, "structure_from_the_learned_potentials": {"cell_angstrom": [10.5, 10.5, 29.0], "elements": "O O O Si O Si Si Si O O O O O O Si O Si Si O O O O O O Si O Si O O Si Si Si O Si O O O Si Si O O O O O O O O Si O O O Si O Si O O O O O O Si O Si O Si O Si O Si O Si O O O O O O O Hf O O O O O O Hf Hf Hf O Hf O Hf O O Hf O O O O O O O O O O Hf O O Hf O O O O Hf O Hf Hf O O O O Hf O Hf O O Hf O O O Hf Hf O O Hf Hf Hf Hf O Hf Hf O O Hf Ti O Tb O O Ti O O O Ti O O Ti O O Tb Ti O O O O O Ti", "tags": "10100011111111100111100011000101010111110011101110101110000000100111000011211211212212221111122212121121122211221111222221211221111121222221222111111111111111111111111", "positions_angstrom": [[4.074, 8.433, 10.784], [4.009, 0.845, 5.802], [4.12, 1.17, 13.567], [4.506, 9.771, 5.917], [3.148, 3.468, 6.27], [2.521, 4.906, 6.866], [3.485, 4.729, 9.773], [8.308, 3.077, 8.958], [8.139, 0.5, 13.747], [8.896, 5.839, 11.778], [1.846, 1.864, 15.213], [1.657, 8.373, 9.787], [2.187, 4.037, 10.447], [10.331, 7.366, 13.23], [8.648, 10.14, 12.509], [4.399, 2.02, 8.162], [7.486, 9.611, 6.109], [5.456, 2.61, 9.231], [1.842, 8.312, 12.411], [5.914, 1.665, 10.456], [8.128, 0.234, 11.092], [7.993, 0.663, 5.968], [10.472, 0.589, 6.352], [8.596, 8.468, 5.694], [6.493, 0.266, 10.964], [6.089, 7.009, 11.555], [9.773, 7.464, 6.25], [3.448, 8.718, 5.206], [9.188, 4.302, 8.38], [3.308, 10.358, 13.134], [3.411, 1.947, 6.865], [9.255, 7.385, 11.879], [0.634, 7.739, 5.361], [1.708, 4.042, 11.999], [2.069, 1.305, 7.523], [2.888, 10.393, 11.551], [4.036, 9.101, 13.893], [5.95, 6.585, 16.364], [0.748, 9.029, 13.439], [8.372, 3.142, 10.556], [2.666, 6.396, 6.158], [0.243, 10.16, 8.748], [9.716, 8.032, 10.449], [4.754, 3.8, 10.013], [1.803, 10.345, 13.857], [9.349, 5.873, 6.178], [6.015, 9.753, 9.843], [2.561, 8.846, 11.048], [1.568, 5.613, 12.422], [8.902, 1.745, 8.246], [6.764, 3.156, 8.456], [9.834, 4.478, 6.891], [3.863, 6.063, 10.534], [0.899, 6.106, 13.793], [0.248, 3.365, 12.114], [1.863, 9.152, 7.046], [10.144, 7.732, 7.827], [6.03, 9.548, 5.336], [9.42, 3.087, 6.086], [0.948, 4.583, 7.04], [9.185, 1.55, 6.646], [3.348, 5.159, 8.224], [5.023, 7.172, 10.393], [7.209, 9.273, 7.672], [2.166, 7.961, 5.932], [1.788, 6.908, 14.862], [0.14, 8.562, 9.183], [0.28, 4.835, 14.565], [1.078, 0.036, 7.408], [4.611, 9.432, 7.515], [5.838, 8.989, 8.47], [5.655, 7.423, 8.858], [7.746, 4.364, 18.844], [5.426, 3.009, 14.524], [1.647, 4.452, 23.741], [3.234, 0.303, 19.251], [8.652, 6.63, 19.447], [4.085, 0.943, 23.791], [1.413, 7.708, 16.624], [2.799, 2.372, 17.975], [1.682, 2.705, 21.785], [0.652, 1.028, 20.059], [1.646, 0.952, 23.738], [6.898, 7.946, 23.742], [5.666, 0.935, 20.078], [5.523, 4.446, 22.268], [0.275, 4.449, 22.266], [8.191, 6.195, 23.366], [5.754, 4.388, 20.264], [4.868, 9.57, 19.687], [3.147, 8.36, 19.897], [9.569, 4.999, 18.361], [0.283, 9.104, 15.076], [4.088, 4.445, 23.792], [5.523, 0.944, 22.269], [9.336, 0.948, 23.794], [9.17, 4.046, 16.544], [1.684, 9.697, 21.784], [8.281, 1.786, 18.723], [9.339, 4.447, 23.792], [2.796, 3.441, 13.051], [5.48, 5.016, 16.585], [9.654, 2.7, 21.976], [7.326, 1.732, 15.982], [10.107, 6.843, 17.263], [8.19, 9.695, 23.367], [9.66, 9.7, 21.978], [4.406, 2.695, 21.978], [9.374, 8.236, 18.511], [5.308, 2.799, 18.111], [6.933, 6.197, 21.783], [9.658, 6.197, 21.972], [0.234, 8.205, 20.104], [6.24, 1.016, 14.328], [5.832, 7.909, 20.184], [6.757, 2.71, 19.641], [8.188, 2.697, 23.369], [4.408, 9.694, 21.976], [6.934, 9.691, 21.785], [6.898, 4.449, 23.739], [1.648, 7.946, 23.735], [2.906, 6.35, 19.801], [1.684, 6.194, 21.78], [0.604, 3.388, 15.934], [4.577, 6.024, 18.796], [4.408, 6.195, 21.976], [0.272, 0.95, 22.268], [2.927, 4.295, 19.659], [0.638, 9.283, 17.854], [10.295, 1.325, 16.453], [1.55, 9.751, 19.657], [1.468, 2.902, 19.566], [9.34, 7.945, 23.788], [5.104, 9.866, 17.763], [0.275, 7.946, 22.264], [5.526, 7.944, 22.269], [2.939, 6.194, 23.364], [2.938, 2.696, 23.367], [4.088, 7.944, 23.792], [6.631, 6.106, 19.508], [2.939, 9.693, 23.366], [6.932, 2.695, 21.786], [6.895, 0.946, 23.739], [3.894, 4.298, 17.703], [9.01, 3.982, 12.028], [8.38, 9.747, 17.678], [6.032, 8.07, 13.382], [0.104, 4.335, 20.098], [6.156, 9.688, 15.157], [4.534, 9.414, 15.964], [4.67, 7.6, 16.192], [2.164, 6.462, 17.971], [2.91, 4.02, 15.912], [1.217, 0.185, 15.726], [2.587, 9.534, 16.361], [5.998, 10.331, 12.447], [8.535, 0.978, 17.16], [8.179, 8.485, 12.537], [8.09, 3.562, 13.449], [7.256, 4.071, 15.368], [4.26, 1.266, 17.853], [6.899, 6.962, 17.613], [10.243, 9.919, 12.512], [0.795, 3.872, 17.83], [4.384, 1.038, 16.057], [6.713, 6.475, 14.924], [3.585, 2.8, 14.546]]}, "structure_after_r2SCAN": {"cell_angstrom": [10.5, 10.5, 29.0], "elements": "O O O Si O Si Si Si O O O O O O Si O Si Si O O O O O O Si O Si O O Si Si Si O Si O O O Si Si O O O O O O O O Si O O O Si O Si O O O O O O Si O Si O Si O Si O Si O Si O O O O O O O Hf O O O O O O Hf Hf Hf O Hf O Hf O O Hf O O O O O O O O O O Hf O O Hf O O O O Hf O Hf Hf O O O O Hf O Hf O O Hf O O O Hf Hf O O Hf Hf Hf Hf O Hf Hf O O Hf Ti O Tb O O Ti O O O Ti O O Ti O O Tb Ti O O O O O Ti", "tags": "10100011111111100111100011000101010111110011101110101110000000100111000011211211212212221111122212121121122211221111222221211221111121222221222111111111111111111111111", "positions_angstrom": [[4.117, 8.456, 10.924], [4.009, 0.845, 5.802], [4.189, 1.593, 13.307], [4.506, 9.771, 5.917], [3.148, 3.468, 6.27], [2.521, 4.906, 6.866], [3.47, 4.787, 9.776], [8.278, 3.095, 8.914], [8.283, 0.864, 13.447], [8.785, 6.0, 11.82], [1.81, 2.25, 15.124], [1.707, 8.417, 9.783], [2.118, 4.162, 10.392], [10.282, 7.623, 13.129], [8.696, 10.366, 12.278], [4.399, 2.02, 8.162], [7.486, 9.611, 6.109], [5.457, 2.717, 9.139], [1.869, 8.568, 12.401], [5.99, 1.781, 10.316], [8.167, 0.323, 10.814], [7.993, 0.663, 5.968], [10.472, 0.589, 6.352], [8.596, 8.468, 5.694], [6.542, 0.382, 10.791], [6.156, 7.098, 11.549], [9.773, 7.464, 6.25], [3.448, 8.718, 5.206], [9.188, 4.302, 8.38], [3.318, 10.795, 12.935], [3.411, 1.947, 6.865], [9.19, 7.55, 11.852], [0.634, 7.739, 5.361], [1.587, 4.284, 11.924], [2.069, 1.305, 7.523], [2.942, 10.576, 11.346], [4.008, 9.57, 13.753], [5.98, 7.161, 16.153], [0.79, 9.442, 13.264], [8.286, 3.234, 10.515], [2.666, 6.396, 6.158], [0.243, 10.16, 8.748], [9.71, 8.075, 10.399], [4.739, 3.85, 9.987], [1.778, 10.818, 13.617], [9.349, 5.873, 6.178], [5.932, 9.802, 9.814], [2.611, 8.984, 11.013], [1.479, 5.882, 12.253], [8.902, 1.745, 8.246], [6.759, 3.25, 8.341], [9.834, 4.478, 6.891], [3.888, 6.107, 10.537], [0.855, 6.42, 13.638], [0.116, 3.612, 12.042], [1.863, 9.152, 7.046], [10.144, 7.732, 7.827], [6.03, 9.548, 5.336], [9.42, 3.087, 6.086], [0.948, 4.583, 7.04], [9.185, 1.55, 6.646], [3.348, 5.159, 8.224], [5.054, 7.202, 10.418], [7.209, 9.273, 7.672], [2.166, 7.961, 5.932], [1.772, 7.168, 14.732], [0.172, 8.57, 9.171], [0.178, 5.152, 14.367], [1.078, 0.036, 7.408], [4.611, 9.432, 7.515], [5.838, 8.989, 8.47], [5.655, 7.423, 8.858], [7.687, 4.995, 18.61], [5.376, 3.494, 14.364], [1.6, 5.132, 23.505], [3.165, 0.908, 18.945], [8.654, 7.231, 19.217], [4.038, 1.623, 23.555], [1.475, 8.168, 16.387], [2.797, 3.068, 17.859], [1.635, 3.386, 21.548], [0.625, 1.688, 19.822], [1.598, 1.632, 23.501], [6.851, 8.627, 23.506], [5.555, 1.616, 19.84], [5.476, 5.126, 22.032], [0.228, 5.129, 22.029], [8.144, 6.875, 23.129], [5.713, 5.052, 20.041], [4.804, 10.221, 19.442], [3.073, 9.013, 19.659], [9.534, 5.577, 18.127], [0.316, 9.463, 14.862], [4.041, 5.125, 23.556], [5.476, 1.624, 22.033], [9.289, 1.628, 23.557], [9.117, 4.504, 16.376], [1.637, 10.377, 21.547], [8.185, 2.38, 18.507], [9.292, 5.127, 23.555], [2.666, 3.714, 12.968], [5.384, 5.637, 16.354], [9.607, 3.38, 21.739], [7.301, 2.232, 15.724], [10.172, 7.37, 17.066], [8.142, 10.375, 23.131], [9.612, 10.38, 21.742], [4.359, 3.375, 21.742], [9.369, 8.8, 18.241], [5.289, 3.471, 17.84], [6.886, 6.878, 21.546], [9.61, 6.878, 21.736], [0.164, 8.88, 19.856], [6.436, 1.62, 13.921], [5.78, 8.574, 19.949], [6.681, 3.37, 19.388], [8.141, 3.377, 23.132], [4.361, 10.374, 21.739], [6.887, 10.372, 21.548], [6.851, 5.129, 23.502], [1.6, 8.626, 23.499], [2.964, 6.993, 19.611], [1.637, 6.874, 21.543], [0.552, 3.79, 15.788], [4.608, 6.684, 18.588], [4.361, 6.875, 21.739], [0.225, 1.631, 22.032], [2.899, 4.968, 19.504], [0.648, 9.863, 17.556], [10.226, 1.802, 16.266], [1.484, 10.4, 19.398], [1.446, 3.567, 19.379], [9.292, 8.625, 23.552], [5.115, 10.54, 17.538], [0.228, 8.626, 22.027], [5.479, 8.624, 22.032], [2.892, 6.874, 23.128], [2.891, 3.377, 23.13], [4.041, 8.624, 23.556], [6.622, 6.755, 19.304], [2.892, 10.374, 23.13], [6.884, 3.376, 21.549], [6.848, 1.626, 23.502], [3.778, 4.98, 17.47], [8.863, 4.14, 11.966], [8.342, 10.307, 17.459], [5.935, 8.455, 13.216], [0.056, 4.992, 19.871], [6.144, 10.396, 14.92], [4.577, 10.064, 15.729], [4.779, 8.236, 15.918], [2.288, 6.916, 17.704], [2.868, 4.475, 15.692], [1.169, 0.603, 15.572], [2.597, 9.99, 16.111], [6.084, 10.606, 12.304], [8.468, 1.536, 16.965], [8.167, 8.745, 12.426], [7.827, 3.605, 13.314], [7.17, 4.569, 15.232], [4.231, 1.931, 17.655], [6.943, 7.535, 17.384], [10.285, 10.152, 12.225], [0.766, 4.454, 17.62], [4.188, 1.663, 15.886], [6.782, 6.96, 14.744], [3.582, 3.166, 14.454]]}, "notes_on_the_results": {"known_limit": "Where our DFT code holds a lanthanide's 4f shell in the core, it uses pslibrary's PAW files with an added f projector. That projector was set by agreement with VASP, so a repeat in VASP isn't wholly independent. "}, "run_times": ["melt and quench of 2 cells with the learned potential PET-MAD, 64 runs (167 atoms): 2,082 to 5,155 s each on 4 vCPUs (AMD EPYC, Intel Xeon).", "r²SCAN relaxation in our DFT code, 128 runs (167 atoms): 120 to 1,335 s each on 16 vCPUs (AMD EPYC, Intel Xeon).", "HSE06 single point in our DFT code, 4 runs (167 atoms): 457 to 1,070 s each on 16 vCPUs (AMD EPYC, Intel Xeon)."]}